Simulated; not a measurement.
{"formula": "Ba6Te3SeS2", "space_group": "C2/m", "property": "point defect", "of": {"defect": "K on Ba's site", "site": ["Ba", "8j", 0.246, 0.3306, 0.73]}, "method": {"name": "r²SCAN+rVV10 supercell at one k-point, searched from several starting structures in PBEsol, corrected for its size, and set against HSE06's band edges", "program": "VASP 6.6.1, with our DFT code for the band edges and the permittivity, and pydefect 0.10.1 for the correction", "known_error": "Twenty-four acceptors' levels were 0.26 eV from measured ones on average, and mostly too deep, and localised holes were up to 0.8 eV too deep; formation energies were 0.5 eV off for Schottky and Frenkel pairs, nearly all in halides, and a like calculation of neutral oxygen vacancies was 0.8 eV off."}, "notes": ["Charges from +1 to −1 were calculated, in a supercell of 48 atoms whose images lie 12.6 Å apart. There, at one mean-value k-point, away from Γ, VASP relaxed eleven defect structures with PBEsol, and then, with r²SCAN+rVV10, the best at each charge that the defect held. A relaxation stops, often at its first step in the second functional, once it is predicted to gain under 4 meV more in the first or 8 meV in the second, and that gain is counted. One that runs out of steps may have up to 50 meV left. The size correction (after Kumagai and Oba) uses a static permittivity of 12.1 to 12.3 by axis. Of two sites it is on the one that is lowest at a charge of −1, by 0.01 eV in PBEsol. Its other charges were started only there, and on another site its levels may differ.", "Only the nearest neighbours are listed, so longer bonds may be left out.", "The remaining notes are on the crystal's structure and ground state.", "The gap in r²SCAN+rVV10 is typically 20 to 30% too narrow, by our tests.", "With spin–orbit coupling a gap in r²SCAN+rVV10 is usually too narrow, so it needn't be nearer the real one than the gap without."], "caution": "Some of these results are doubtful; see the notes after them.", "structure": {"cell": {"a": 8.233, "b": 14.259, "c": 8.277, "beta": 109.37}, "sites": [["Ba", "4i", 0.2376, 0, 0.729], ["Ba", "8j", 0.246, 0.3306, 0.73], ["Te", "2a", 0, 0, 0], ["Te", "4g", 0, 0.3351, 0], ["Se", "2d", 0, 0.5, 0.5], ["S", "4h", 0, 0.167, 0.5]], "relaxed_in": "r²SCAN+rVV10", "starting_structure": "a calculated one from the Alexandria database"}, "values": {"host_band_gap_eV": 2.35, "stable_charges": [0, -1], "further_charges_may_be_stable": true, "transition_levels": [{"charges": "0/-1", "above_valence_band_eV": 0.42, "below_conduction_band_eV": 1.93, "kind": "hole localised at the defect"}], "formation_energy_with_fermi_level_at_valence_band_top_eV": {"0": 0.76, "-1": 1.18}, "formation_energy_with_fermi_level_in_mid_gap_eV": 0.01, "growth_for_these_energies": {"favours_the_defect": "most", "chemical_potentials_from_elements_at_0_K_eV": {"K": -1.67, "Ba": -3.87}, "in_equilibrium_with": ["the phases into which the crystal would decompose, in its place", "solid BaTe from the Materials Project", "solid K₂Te₂ (structure by analogy)"]}, "unpaired_electrons": {"0": 1, "-1": 0}, "capture_of_a_carrier": {"charge_before": 0, "captures": "electron", "zero_phonon_line_eV": 1.93, "relaxation_energy_eV": 0.32, "mean_phonon_energy_meV": 15, "huang_rhys_factor": 21.4, "classical_barrier_to_nonradiative_capture_eV": 2.03, "emission_peak_if_radiative_eV": 1.61, "emission_width_at_300_K_eV": 0.31}}, "ground_state": {"method": "r²SCAN+rVV10", "program": "our DFT code", "energy_above_hull_meV_per_atom": 26, "magnetic_order": "none"}, "notes_on_the_results": {"notes": ["Aligned by the mean electrostatic potential, HSE06's valence-band top lies 0.28 eV below r²SCAN+rVV10's, and its conduction-band bottom 0.24 eV above r²SCAN+rVV10's, whose gap is 1.83 eV with the supercell's settings. These values leave out spin–orbit coupling, which narrows the ground state's gap by 0.23 eV. Unless it is said below, a deep level stays put while those edges move, so its depth changes by that edge's shift.", "At the level (0/−1) the hole is localised on a single Te (one with 5 Ba and 1 K neighbours). Its energy is taken from the orbital that it empties, in the distorted cell with that orbital filled, since r²SCAN would spread it out, and moves with the valence-band top from r²SCAN to HSE06. It isn't known whether the defect can turn positive, since no starting structure put a second hole into the first one's distortion.", "At a charge of −1, it has 1 Se at 3.38 Å, 2 S at 3.39 Å and 3 Te at 3.46 to 3.50 Å, where Ba had 2 S at 3.26 Å, 1 Se at 3.32 Å and 3 Te at 3.44 to 3.48 Å. At a charge of 0 the defect has the localised hole. 46% of its orbital is on one Te, with 33% in all on two more Te, up to 4.8 Å away. The first Te's 5 bonds to Ba, of 3.42 to 3.46 Å, lengthen by between 0.06 and 0.09 Å, and its bond to K, of 3.46 Å, lengthens by 0.09 Å.", "These energies put the crystal 26 meV per atom above its competing phases of other formulas, which is within the functional's error, so it is taken as level with them, which narrows the chemical potentials' range or fixes them.", "At a charge of 0 the defect can capture an electron from the conduction-band bottom, which frees 1.93 eV. The atoms then move, by 3.1 amu^½ Å in mass-weighted distance, and give 0.32 eV to phonons, so the emission peaks at 1.61 eV. Of that relaxation, 0.15 eV is the correction for the cell's size, mostly for the ions' polarisation beyond it. The motion and its forces are only those within the cell. By the forces that set off that motion, the phonons' mean energy is 15 meV, and so the Huang–Rhys factor is 21. That makes the band 0.16 eV wide at half its height in the cold, and 0.31 eV at 300 K. The two states' parabolas cross 2.0 eV up, which is the classical barrier to capture without light. Any error in HSE06's gap passes into these energies. Stiff modes rule the phonons' mean energy, so the Huang–Rhys factor is a lower bound. In our tests in GaN, this method's emission peaks were 0.15 to 0.9 eV too low.", "With the Fermi level at the valence-band top, the formation energy is 2.52 eV at a charge of +1. By these runs that charge is never stable, and in a larger cell the defect may not keep it.", "With the Fermi level less than 1.17 eV below the conduction-band bottom its energy is below zero, so it would form until it had pushed the Fermi level back."]}, "run_times": {"this_property": ["Our DFT code, r²SCAN single point, 2 runs (12 atoms): 15 s (3×3×3 k-mesh) and 36 s (100 k-points) on 4 vCPUs (AMD EPYC).", "Our DFT code, r²SCAN single point with band energies, 3 runs (12 atoms, 3×3×3 k-mesh): from 11 s (bands at 47 k-points) to 21 s (bands at 75 k-points) on 16 vCPUs (AMD EPYC), summing to 43 s.", "Our DFT code, HSE06 single point with band energies (12 atoms, 3×3×3 k-mesh, bands at 3 k-points): 3.8 min on 16 vCPUs (Intel Xeon).", "Our DFT code, r²SCAN single point with band energies (12 atoms, 36 k-points, bands at 4 k-points): 29 s on 4 vCPUs (Intel Xeon).", "Our DFT code, r²SCAN DFPT Γ-point phonons, permittivity and Born charges with their ground state (12 atoms, 32 k-points, further k-points of its own for the field's response): 98 s on 16 vCPUs (Intel Xeon).", "pydefect, finite-size charge corrections, 18 runs: 2 to 4 s each on 4 vCPUs, summing to 51 s.", "Its runs, timed or not, include those on the perfect crystal, and any on an element, but not those behind its hull of competing phases."]}}